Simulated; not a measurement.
{"material": "amorphous C₇₈H₂₂ at 2.661 g/cm³", "family": "covalent amorphous films", "design": {"base": "C", "second": "H", "second_percent": 22, "third": null, "third_percent": 0, "fourth": null, "fourth_percent": 0, "packing": 89}, "nominal_atomic_percent": {"C": 78.0, "H": 22.0}, "method": "One cell of this glass, which learned potentials quenched from the melt and DFT then relaxed. One cell's values scatter about the glass's. Springs hindered gas molecules from forming while it was hot, and where there is Si they also hinder any O from bonding to C or H. The density is an input. So fast a quench leaves far more dangling bonds than a real film has, and the composition may really crystallise or unmix. VASP then calculated the cells in r²SCAN+rVV10 at one k-point, without spin. A learned potential proposes how the ions follow a strain or a field, and directions in which it slides are pinned. That can leave one cell's modulus a fifth too high. The moduli are Voigt's averages, an upper bound. Neighbours are counted within 0.4 Å of the sum of their covalent radii but not across four-membered rings, and their means are over the atoms other than hydrogen. The mean bond length averages each kind of bond's median, and leaves out bonds to hydrogen. The formation energy is from the elements' crystals and molecules, with no correction. The electrons' responses are plain r²SCAN's. The spectrum is of independent electrons on a finer mesh, with the empty bands raised by HSE06's shift. The index is at 633 nm, from ε∞ in a finite field, with that spectrum's dispersion.", "check_against_measurements": {"summary": "Against measurements on deposited films, at their measured densities, this method's mean error, and its root-mean-square error in a change, were: Young's modulus 15% high and 31% (9 cases, and 4 with no value); index 31% high and 76% (10 cases, and 7 with no value); dielectric constant κ 4% low and 23% (13 cases, and 1 with no value). Over amorphous materials of all sorts, they were 1% high and 2% for 50 bond lengths, and 1% high and 13% for 53 coordination numbers. The index did no better than predicting no change. No formation energy or thermal conductivity was compared.", "properties": {"Young's modulus": {"bar": "missed, with an error in a change of 31%, against a bar of 22% and 143% for predicting no change", "least_change_taken_as_resolved": "37%"}, "dielectric constant κ": {"bar": "missed, with an error in a change of 23%, against a bar of 15% and 40% for predicting no change", "least_change_taken_as_resolved": "27%"}, "mean bond length": {"bar": "missed, with an error in a change of 2.7% among films, against a bar of 2% and 22% for predicting no change", "least_change_taken_as_resolved": "4%"}, "mean coordination number": {"bar": "missed, with an error in a change of 13% (15% among films), against a bar of 10% and 69% for predicting no change", "least_change_taken_as_resolved": "17%"}}, "failed": {"refractive index": "an error in a change of 76%, against a bar of 3.5% and 18% for predicting no change"}}, "atoms_in_the_cell": {"C": 92, "H": 26}, "density_g_per_cm3": 2.661, "youngs_modulus_gpa": 467.232, "mean_coordination": 3.565, "mean_bond_length_angstrom": 1.499, "formation_energy_ev_per_atom": 0.327, "pressure_gpa": 18.701, "bulk_modulus_gpa": 286.246, "shear_modulus_gpa": 190.248, "hse06_gap_between_levels_at_gamma_ev": 0.842, "failures": ["It gave no response to a field. Its ε∞ was very uneven or far too large, as a level in the gap can make it, and is left out."], "structure_from_the_learned_potential": {"cubic_cell_side_angstrom": 8.904, "positions_angstrom": {"C": [[7.889, 1.055, 2.103], [2.446, 1.872, 4.509], [8.416, 4.457, 7.022], [5.252, 2.357, 2.53], [1.065, 3.896, 4.601], [1.323, 6.131, 1.432], [6.496, 3.933, 8.629], [0.698, 7.581, 5.973], [6.538, 7.781, 1.701], [6.919, 6.764, 4.141], [5.39, 4.865, 3.691], [8.248, 2.028, 4.643], [1.302, 5.196, 5.437], [4.235, 3.277, 2.308], [1.7, 4.29, 3.149], [5.456, 1.125, 1.72], [7.516, 2.082, 1.092], [3.759, 1.476, 4.574], [5.84, 2.582, 8.241], [6.446, 4.009, 3.797], [1.548, 0.828, 4.463], [6.551, 1.95, 6.953], [0.701, 5.701, 0.324], [3.901, 2.717, 6.639], [0.16, 0.236, 1.741], [3.116, 7.05, 6.642], [6.598, 0.277, 3.935], [3.793, 0.043, 4.259], [4.201, 0.288, 1.572], [7.283, 8.087, 0.399], [2.142, 8.04, 6.049], [5.92, 1.926, 5.66], [2.041, 3.022, 5.19], [6.787, 0.473, 7.23], [5.941, 6.318, 8.759], [8.605, 3.37, 4.492], [1.976, 8.688, 8.44], [6.249, 1.542, 0.415], [5.66, 5.065, 8.038], [2.361, 7.07, 1.391], [2.113, 4.089, 7.443], [2.778, 5.398, 4.975], [7.355, 8.36, 6.233], [7.986, 3.918, 8.396], [2.32, 0.259, 7.048], [0.58, 8.267, 8.374], [4.188, 4.383, 3.198], [5.527, 6.171, 4.299], [6.553, 0.258, 2.425], [6.688, 0.335, 8.56], [3.972, 8.416, 2.822], [7.869, 5.788, 4.917], [6.883, 8.145, 4.753], [0.265, 7.248, 7.352], [2.882, 7.529, 0.112], [6.018, 5.176, 6.545], [0.415, 6.344, 5.007], [8.53, 2.523, 0.125], [8.83, 4.53, 0.54], [1.851, 3.001, 8.444], [3.134, 5.061, 7.993], [5.282, 7.036, 1.0], [7.477, 5.611, 6.417], [8.698, 8.707, 5.647], [4.571, 2.041, 5.59], [6.198, 2.664, 3.489], [4.284, 8.095, 0.454], [4.366, 3.011, 8.027], [1.999, 7.487, 3.665], [0.885, 3.289, 0.688], [7.699, 6.974, 7.119], [6.773, 1.677, 4.445], [3.665, 6.037, 5.764], [5.144, 6.13, 5.744], [7.261, 6.808, 2.616], [0.907, 5.578, 2.728], [2.977, 4.75, 3.717], [0.22, 0.909, 4.933], [0.993, 6.625, 3.727], [0.98, 4.92, 6.935], [3.198, 2.549, 0.075], [2.379, 8.495, 4.637], [3.105, 3.06, 1.491], [7.687, 4.4, 4.299], [1.83, 3.389, 1.902], [7.01, 6.992, 8.39], [2.7, 3.284, 6.352], [8.706, 8.442, 0.517], [1.102, 6.116, 7.863], [2.808, 7.579, 2.556], [4.326, 4.512, 8.129], [2.628, 6.455, 7.942]], "H": [[7.232, 2.948, 1.677], [3.964, 7.659, 6.932], [1.676, 1.082, 6.788], [4.84, 7.792, 2.887], [4.531, 8.466, 4.886], [5.359, 7.117, 6.148], [3.348, 0.6, 6.968], [8.221, 1.606, 2.97], [1.415, 2.209, 7.866], [8.258, 4.528, 1.459], [3.328, 0.906, 1.486], [4.713, 8.544, 8.469], [4.775, 6.345, 1.669], [7.118, 5.808, 2.221], [8.789, 1.724, 8.344], [5.913, 4.181, 6.114], [3.277, 1.488, 0.013], [0.386, 8.46, 2.554], [8.31, 3.65, 6.324], [8.299, 7.054, 2.528], [2.016, 0.594, 0.239], [6.305, 4.049, 0.793], [7.545, 2.366, 6.865], [4.797, 6.809, 3.851], [8.793, 5.225, 2.713], [1.028, 0.886, 1.664]]}}, "structure_relaxed_by_dft": {"cubic_cell_side_angstrom": 8.904, "positions_angstrom": {"C": [[7.892, 1.052, 2.092], [2.462, 1.894, 4.443], [8.402, 4.465, 7.024], [5.251, 2.342, 2.55], [1.051, 3.909, 4.584], [1.312, 6.151, 1.425], [6.483, 3.941, 8.635], [0.704, 7.572, 5.966], [6.544, 7.778, 1.701], [6.912, 6.768, 4.142], [5.392, 4.874, 3.668], [8.262, 2.044, 4.703], [1.292, 5.197, 5.433], [4.209, 3.239, 2.351], [1.682, 4.29, 3.156], [5.454, 1.121, 1.723], [7.504, 2.09, 1.088], [3.77, 1.478, 4.538], [5.832, 2.591, 8.228], [6.459, 4.023, 3.792], [1.565, 0.839, 4.48], [6.54, 1.951, 6.952], [0.698, 5.712, 0.317], [3.891, 2.708, 6.618], [0.163, 0.231, 1.728], [3.13, 7.044, 6.65], [6.624, 0.282, 3.925], [3.804, 0.027, 4.254], [4.198, 0.283, 1.578], [7.278, 8.092, 0.39], [2.157, 8.033, 6.054], [5.921, 1.93, 5.634], [2.065, 3.04, 5.14], [6.772, 0.483, 7.231], [5.944, 6.32, 8.759], [8.602, 3.373, 4.509], [1.984, 8.674, 8.45], [6.243, 1.557, 0.417], [5.656, 5.068, 8.036], [2.369, 7.069, 1.395], [2.103, 4.072, 7.438], [2.781, 5.386, 4.989], [7.363, 8.366, 6.24], [7.978, 3.919, 8.403], [2.332, 0.249, 7.062], [0.583, 8.264, 8.366], [4.192, 4.384, 3.197], [5.526, 6.175, 4.295], [6.557, 0.256, 2.415], [6.681, 0.347, 8.561], [3.981, 8.405, 2.826], [7.864, 5.797, 4.923], [6.873, 8.142, 4.752], [0.266, 7.242, 7.343], [2.889, 7.524, 0.113], [6.02, 5.175, 6.544], [0.408, 6.348, 5.005], [8.513, 2.539, 0.119], [8.82, 4.543, 0.55], [1.841, 2.994, 8.454], [3.122, 5.049, 8.0], [5.289, 7.036, 1.011], [7.475, 5.623, 6.417], [8.713, 8.709, 5.646], [4.575, 2.058, 5.56], [6.212, 2.666, 3.503], [4.289, 8.094, 0.455], [4.361, 3.014, 8.008], [2.003, 7.479, 3.675], [0.872, 3.307, 0.701], [7.697, 6.985, 7.109], [6.784, 1.669, 4.448], [3.677, 6.023, 5.772], [5.151, 6.124, 5.744], [7.266, 6.813, 2.625], [0.912, 5.589, 2.714], [2.975, 4.721, 3.741], [0.23, 0.921, 4.936], [0.987, 6.631, 3.724], [0.971, 4.915, 6.933], [3.199, 2.55, 0.078], [2.391, 8.497, 4.647], [3.089, 3.047, 1.504], [7.69, 4.416, 4.288], [1.809, 3.382, 1.914], [7.005, 7.001, 8.379], [2.681, 3.26, 6.343], [8.709, 8.43, 0.509], [1.104, 6.11, 7.857], [2.829, 7.549, 2.562], [4.317, 4.51, 8.125], [2.627, 6.448, 7.941]], "H": [[7.227, 2.954, 1.68], [3.984, 7.654, 6.941], [1.686, 1.078, 6.812], [4.86, 7.797, 2.874], [4.54, 8.454, 4.893], [5.379, 7.111, 6.157], [3.361, 0.595, 6.992], [8.225, 1.6, 2.949], [1.408, 2.182, 7.901], [8.237, 4.572, 1.462], [3.322, 0.901, 1.491], [4.717, 8.549, 8.47], [4.777, 6.344, 1.681], [7.141, 5.809, 2.23], [8.776, 1.731, 8.345], [5.933, 4.175, 6.117], [3.283, 1.487, 0.01], [0.402, 8.462, 2.547], [8.273, 3.661, 6.322], [8.303, 7.082, 2.558], [2.009, 0.583, 0.252], [6.288, 4.055, 0.803], [7.539, 2.364, 6.866], [4.791, 6.814, 3.86], [8.808, 5.211, 2.709], [1.035, 0.883, 1.641]]}}, "run_times": ["melt and quenches on learned NEPs in LAMMPS, and an anneal on PET-MAD-S 1.6, 6 runs (118 to 119 atoms): 7,493 to 7,806 s each on 4 vCPUs (AMD EPYC).", "r²SCAN+rVV10 relaxation in VASP, 5 runs (118 to 119 atoms): 217 to 1,357 s each on 16 vCPUs (AMD EPYC, Intel Xeon).", "r²SCAN response to a field in VASP, 2 runs (118 atoms): 1,242 to 1,272 s each on 16 vCPUs (AMD EPYC).", "r²SCAN+rVV10 force constants in VASP, 2 runs (118 atoms): 485 to 527 s each on 16 vCPUs (AMD EPYC).", "r²SCAN+rVV10 elastic constants in VASP, 5 runs (118 to 119 atoms): 391 to 912 s each on 16 vCPUs (AMD EPYC, Intel Xeon).", "HSE06 levels in VASP, 3 runs (118 atoms): 51 to 102 s each on 16 vCPUs (AMD EPYC, Intel Xeon).", "r²SCAN optical spectrum in VASP, 3 runs (118 atoms): 319 to 468 s each on 16 vCPUs (AMD EPYC).", "r²SCAN response to a field in VASP, with no result: 87 s on 16 vCPUs (AMD EPYC)."]}